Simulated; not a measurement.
{"formula": "Pd2Au6Al", "space_group": "C2/m", "property": "Bader charges", "method": {"name": "r²SCAN, with Bader's analysis of the density", "program": "our DFT code", "known_error": "In our tests on over 100 crystals, our DFT code's and VASP's mean charges of an element differed by 0.01 e in the median, and by about 0.3 e at most, in perchlorates, where our DFT code's match a calculation with all the electrons."}, "notes": ["Sites are numbered by element in the order of the structure's list, and are given only where an element's atoms differ by 0.05 e or more.", "A Bader charge is not an oxidation state: in a salt it's usually smaller, and in an alloy it also counts how the atoms share the space.", "Our own script averages the atoms' charges, and gives any maximum of the density on a bond between two like atoms of a non-metal or metalloid to those atoms.", "Electrons between the atoms, as in an electride, count as an atom's unless the density has a maximum there.", "The values leave out spin–orbit coupling."], "structure": {"cell": {"a": 14.281, "b": 2.955, "c": 7.159, "beta": 99.77}, "sites": [["Pd", "4i", 0.4523, 0, 0.7164], ["Au", "4i", 0.1049, 0, 0.6257], ["Au", "4i", 0.2211, 0, 0.3239], ["Au", "4i", 0.3437, 0, 0.0222], ["Al", "2a", 0, 0, 0]], "relaxed_in": "r²SCAN", "starting_structure": "a calculated one from the Alexandria database"}, "values": {"mean_charges_e": {"Pd": -0.51, "Au": -0.17, "Al": 2.02}, "charges_of_unlike_sites_e": {"Au1": -0.1, "Au2": -0.03, "Au3": -0.37}, "mean_basin_volumes_Å3": {"Pd": 17.1, "Au": 18.2, "Al": 5.7}}, "ground_state": {"method": "r²SCAN", "program": "our DFT code", "energy_above_hull_meV_per_atom": 49, "magnetic_order": "none"}, "run_times": {"this_property": ["Our DFT code, r²SCAN single point with Bader charges (9 atoms, 648 k-points): 15 s on 16 vCPUs (AMD EPYC)."]}}